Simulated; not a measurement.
{"formula": "C8H21NO4S", "space_group": "P-1", "property": "spin–orbit splittings at the band edges", "method": {"name": "r²SCAN with spin–orbit coupling", "program": "dft", "known_error": "In our tests on 11 semiconductors with no atom heavier than tellurium, r²SCAN's split-off energies were typically 5% under the measured ones (in Carrier and Wei, arXiv:cond-mat/0403409), while its gaps are usually too narrow, and its spin splittings have had only one test against measurement (Sakano et al., arXiv:1205.3005)."}, "notes": ["The bands, and so the gap, were made self-consistent with spin–orbit coupling, with no atom moved.", "The crystal has an inversion, which with time reversal keeps every level twofold, so no band's spins are split.", "Coordinates of k are in the reciprocal axes of the conventional cell.", "The remaining notes are on the crystal's structure and ground state.", "In a crystal of molecules, the gap in r²SCAN+rVV10 was typically 35 to 45% narrower than by G₀W₀ in our tests."], "structure": {"cell": {"a": 8.027, "b": 8.258, "c": 9.656, "alpha": 64.49, "beta": 89.7, "gamma": 75.19}, "sites": [["C", "2i", 0.0545, 0.2801, 0.1983], ["C", "2i", 0.168, 0.2377, 0.8273], ["C", "2i", 0.1699, 0.0627, 0.8095], ["C", "2i", 0.208, 0.3359, 0.2383], ["C", "2i", 0.2446, 0.8881, 0.9612], ["C", "2i", 0.275, 0.0496, 0.681], ["C", "2i", 0.2998, 0.1993, 0.3997], ["C", "2i", 0.341, 0.3392, 0.1242], ["H", "2i", -0.0038, 0.3738, 0.0796], ["H", "2i", 0.0478, 0.7164, 0.7273], ["H", "2i", 0.0367, 0.068, 0.7789], ["H", "2i", 0.0725, 0.1671, 0.505], ["H", "2i", 0.0988, 0.1383, 0.2086], ["H", "2i", 0.0925, 0.244, 0.92], ["H", "2i", 0.1119, 0.366, 0.7224], ["H", "2i", 0.1547, 0.3249, 0.5205], ["H", "2i", 0.163, 0.4751, 0.2339], ["H", "2i", 0.1666, 0.8914, 0.0535], ["H", "2i", 0.2493, 0.7602, 0.9513], ["H", "2i", 0.3001, 0.2353, 0.8572], ["H", "2i", 0.2834, 0.4373, 0.0059], ["H", "2i", 0.2937, 0.9147, 0.6797], ["H", "2i", 0.3414, 0.0576, 0.4102], ["H", "2i", 0.3763, 0.88, 0.998], ["H", "2i", 0.3879, 0.2011, 0.1273], ["H", "2i", 0.4012, 0.0724, 0.6933], ["H", "2i", 0.4116, 0.2387, 0.425], ["H", "2i", 0.4522, 0.3786, 0.1512], ["H", "2i", 0.4649, 0.4516, 0.6479], ["O", "2i", 0.1611, 0.8468, 0.484], ["O", "2i", 0.1752, 0.5664, 0.4543], ["O", "2i", 0.3777, 0.5649, 0.6451], ["O", "2i", 0.4011, 0.724, 0.3687], ["N", "2i", 0.187, 0.1939, 0.5242], ["S", "2i", 0.2722, 0.6812, 0.4778]], "relaxed_in": "r²SCAN+rVV10", "starting_structure": "a measured one from the Crystallography Open Database"}, "values": {"r²SCAN_gap_without_the_coupling_eV": 6.57, "r²SCAN_gap_with_the_coupling_eV": 6.57, "valence_top_at": "zone-boundary point k = (0, 0.5, 0)", "conduction_bottom_at": "Γ", "valence_spin_splitting_meV": 0, "valence_spin_splitting_coefficient_α_eV_Å": 0, "conduction_spin_splitting_meV": 0, "conduction_spin_splitting_coefficient_α_eV_Å": 0}, "ground_state": {"method": "r²SCAN+rVV10", "program": "dft", "energy_above_hull_meV_per_atom": 80, "magnetic_order": "none"}, "notes_on_the_results": {"notes": ["Without the coupling, neither edge is a threefold level that lies clear of the other bands, so no split-off energy is given.", "The remaining notes are on the crystal's structure and ground state.", "Its volume ends 6% smaller than in the measured structure from which it began. The calculation leaves out thermal and zero-point expansion."]}, "run_times": {"this_property": ["r²SCAN single point, 2 runs (70 atoms): 9 s (18 k-points) and 19 s (80 k-points) on 16 vCPUs (AMD EPYC).", "r²SCAN single point with band energies, 2 runs (70 atoms, 18 k-points): 14 s (bands at 29 k-points) and 34 s (bands at 97 k-points) on 16 vCPUs (AMD EPYC).", "r²SCAN+SOC single point with band energies (70 atoms, 18 k-points, with a search for the band edges over many further k-points): 30 s on 16 vCPUs (AMD EPYC).", "Together these used 28 vCPU-minutes."]}}